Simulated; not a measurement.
{"formula": "HgRuBr6", "space_group": "C2/m", "property": "orbital make-up of the electronic states", "method": {"name": "r²SCAN+rVV10, with Löwdin's projections of the states", "program": "our DFT code", "known_error": "In our tests on 61 crystals, our DFT code and VASP agreed within 0.05 eV on a centre and 1 point on a share nine times in ten, but another choice of orbitals often changes a share by 10 to 60% of itself, and typically moves a centre by 0.1 eV, or by 0.3 for an early metal's d and 0.7 for a metal's p."}, "notes": ["Our DFT code projects the states on free atoms' orbitals, made orthogonal by Löwdin's method, and our own script averages over energy, so counts and shares are approximate.", "A shell's centre is the mean energy of the middle 80% of its filled states, over all its element's atoms, and its marks are the means around their 10% and 90% points. Its count includes its share of the bonds, so a formally empty shell has one too.", "Energies are from the valence-band top, and states are counted down to −12 eV, or −17 for Hg 5d and Br 4p. A shell may have gaps between its marks, so its centre is a mean and needn't be a level. Weight in a distant band can pull a mark far out, and the centre too.", "The shares of the highest filled and the lowest empty state are means over any states that are degenerate with them. Those within 0.3 eV can differ, since a flatter band nearby can outweigh that state.", "The rest of the states lies in shells that aren't named, such as most elements' outer s, or in no orbital, as between the atoms. Most metals' empty p shells aren't projected on, so their neighbours' counts and shares take in part of that weight.", "These states are calculated without spin–orbit coupling, which would split Br 4p and Hg 5d.", "The remaining notes are on the crystal's structure and ground state.", "Without a U, the gap in r²SCAN+rVV10 of a compound with moments on an open d shell can be several times too narrow.", "The magnetic orders were compared without spin–orbit coupling, which is strong on Ru, and can change which is lowest.", "r²SCAN+rVV10 can choose the wrong magnetic order, or give one to a crystal that really has none."], "values": {"filled_shells": {"Hg 5d": {"electrons_per_atom": 10.0, "centre_eV": -6.03, "lower_mark_eV": -6.3, "upper_mark_eV": -4.8}, "Ru 4d": {"electrons_per_atom": 6.5, "centre_eV": -2.84, "lower_mark_eV": -4.4, "upper_mark_eV": -0.5}, "Br 4p": {"electrons_per_atom": 5.3, "centre_eV": -2.14, "lower_mark_eV": -4.4, "upper_mark_eV": -0.5}}, "shares_within_0.3_eV_of_the_valence_band_top_percent": {"Br 4p": 70, "Ru 4d": 24, "Hg 5d": 5, "the rest": 1}, "shares_within_0.3_eV_of_the_conduction_band_bottom_percent": {"Ru 4d": 62, "Br 4p": 36, "the rest": 1}, "shares_of_the_highest_filled_state_percent": {"Br 4p": 87, "Hg 5d": 9, "Ru 4d": 4}, "shares_of_the_lowest_empty_state_percent": {"Ru 4d": 67, "Br 4p": 31, "the rest": 2}}, "structure": {"cell": {"a": 6.803, "b": 10.929, "c": 6.664, "beta": 110.66}, "sites": [["Hg", "2a", 0, 0, 0], ["Ru", "2d", 0, 0.5, 0.5], ["Br", "4i", 0.2763, 0, 0.7143], ["Br", "8j", 0.2252, 0.3378, 0.7374]], "relaxed_in": "r²SCAN+rVV10", "starting_structure": "a calculated one from the Alexandria database"}, "ground_state": {"method": "r²SCAN+rVV10", "program": "our DFT code", "energy_above_hull_meV_per_atom": 16, "magnetic_order": "antiferromagnetic"}, "run_times": {"this_property": ["Our DFT code, r²SCAN+rVV10 single point with density of states (16 atoms, 60 k-points, 432-point k-mesh for the density of states, spin-polarised): 1.7 min on 16 vCPUs (Intel Xeon)."]}}